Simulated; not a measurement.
{"conductor": "Ru (hcp)", "grain_boundary": "asymmetric 70° boundary (10 -6 -4 1)/(8 -6 -2 -9)", "guest": "S", "series": ["One S atom in each repeat of the asymmetric 70° boundary (10 -6 -4 1)/(8 -6 -2 -9) of Ru (hcp)"], "method_of_the_energies": "Plane-wave PAW DFT in our DFT code, at 0 K, without vibrations or spin–orbit coupling. The periodic cell has 238 atoms, and two boundaries about 16 Å apart, which an inversion makes alike. r²SCAN relaxed its atoms (to 0.015 eV/Å, on a coarser mesh, and without the program's test for saddles) and its third vector. The energies are single points on a mesh of 20 k-points in the whole zone, in a single layer along the normal, with a Gaussian smearing of 0.15 eV extrapolated to none, and with the search for lower electronic states on. Those in PBEsol and RPBE are on r²SCAN's structures, scaled evenly to each method's own bulk volume. The plane waves fade out smoothly around 540 eV in r²SCAN, 510 eV in PBEsol and 510 eV in RPBE. The segregation energy is the cost of moving the guest to the boundary from the perfect crystal, so a negative one favours the boundary. In the perfect crystal the guest has the lowest of 3 forms that r²SCAN relaxed, in holes that a learned potential proposed or in an atom's place. That cell is fixed, and has 144 sites and 66 k-points. Any of the host's atoms that are gained or lost count at the bulk's energy. The clean boundary has the same cutoffs and k-points.", "method_of_the_resistance": "Landauer transmission at zero bias between two semi-infinite perfect crystals, from plane-wave PAW DFT in our DFT code, in r²SCAN, PBEsol and LAK (the meta-GGA of Lebeda, Aschebrock and Kümmel), all on one structure. The junction's potential comes from a slab of 344 atoms, with about 15 Å or more of each crystal, k-points that span 38 Å or more, a Gaussian smearing of 0.1 eV and no search for lower electronic states. Each crystal's potential comes from a bulk run of its own. The plane waves fade out smoothly around 540 eV in r²SCAN, 510 eV in PBEsol and 570 eV in LAK. The conductance per area, G, is averaged over the electrons' energies at 300 K, with the atoms at rest, and is summed over 52 inequivalent k-points in r²SCAN, on a fixed mesh of 10×10. With G₁ and G₂ the perfect crystals' ballistic conductances, the specific resistance is 1/G − (1/G₁ + 1/G₂)/2, a formula that takes the arriving electrons' directions to be randomised. 1 fΩ m² is 10⁻¹⁵ Ω m². The junction is one boundary of the periodic cell, cut midway to the next on each side, and not relaxed again. The program's second, refined self-consistent run was left out.", "structure_found_by": "The clean boundary is the lowest that r²SCAN relaxed after a search on learned potentials. The learned potential PET-MAD relaxed one S atom in each of 152 of the boundary's holes, which gave 76 unlike sites that lie within 4 Å of its plane and beside a disturbed atom. This series takes that potential's three lowest, and others spread evenly over its ranks. This one was number 55 from the lowest, and r²SCAN relaxed it, with no annealing. The guests repeat with the cell.", "tests": "For three lone O and C atoms at such boundaries in Ru and Cu, finer meshes at the boundary changed the segregation energy by at most 0.025 eV (2.5%). A finer sum over k-points, with 15 Å of each crystal in place of 11, changed the added resistance by at most 3% of itself. Thicker grains weren't tested with a guest. Without one, grains about 1.7 times as thick changed the resistance by 7% in MoSi2, by 4% in Cu and by under 2% in seven other conductors. On 15 ordered grain boundaries in 11 conductors, 25 Å of each crystal in the slab changed the resistance by at most 0.5%. As a second code, SIESTA with TBtrans repeated 21 of our smaller general boundaries and faults in PBEsol, on the same structures and by the same formula. Of those, 9 had guests, and all were drawn at random. Our DFT code's whole resistance differed from SIESTA's by a median 0.9%, and by at most 19%.", "lab_check": "We found no usable measurement of what a known amount of an impurity adds to a boundary's resistance. On elemental metals' clean boundaries this method missed its lab check, as in earlier studies, since real polycrystals resisted up to several times as much. These energies haven't been compared with measurements.", "geometry": {"chosen": "At random, from the boundaries with unlike planes on the two sides that fit a small periodic cell, are turned by over 15° and lie over 10° from a symmetric one. It stands for a general boundary, but isn't a draw from a real film's.", "lower grain": {"plane": "(10 -6 -4 1)", "along_x": "[0 -1 1 -2]"}, "upper grain": {"plane": "(8 -6 -2 -9)", "along_x": "[-2 -5 7 0]"}, "disorientation_deg": 70, "that_smallest_equivalent_rotation's_axis_from_the_boundary's_normal_deg": 36, "largest_strain_of_either_grain_in_the_plane_percent": 0.14, "r²SCAN_lattice_constants_A": [2.704, 2.704, 4.262]}, "guests_per_nm2": 0.99, "segregation_energy_eV": {"r²SCAN": -1.11, "PBEsol": -0.87, "RPBE": -0.94}, "resistance": {"r²SCAN": {"specific_resistance_fOhm_m2": 0.884, "conductance_per_fOhm_m2": 0.6587, "perfect_crystal's_ballistic_conductance_per_fOhm_m2": {"lower grain": 1.48, "upper grain": 1.69}, "percent_of_channels_reflected": {"lower grain": 55.6, "upper grain": 60.9}, "percent_that_must_reflect_for_want_of_a_channel_at_the_same_wavevector_of_this_cell": {"lower grain": 0.0, "upper grain": 12.0}, "change_in_the_resistance_on_every_other_k_point_percent": 0.9}, "PBEsol": {"specific_resistance_fOhm_m2": 0.884, "conductance_per_fOhm_m2": 0.6578, "perfect_crystal's_ballistic_conductance_per_fOhm_m2": {"lower grain": 1.48, "upper grain": 1.68}, "percent_of_channels_reflected": {"lower grain": 55.4, "upper grain": 60.8}, "percent_that_must_reflect_for_want_of_a_channel_at_the_same_wavevector_of_this_cell": {"lower grain": 0.0, "upper grain": 13.0}, "change_in_the_resistance_on_every_other_k_point_percent": 0.7}, "LAK": {"specific_resistance_fOhm_m2": 0.897, "conductance_per_fOhm_m2": 0.6535, "perfect_crystal's_ballistic_conductance_per_fOhm_m2": {"lower grain": 1.48, "upper grain": 1.69}, "percent_of_channels_reflected": {"lower grain": 56.0, "upper grain": 61.3}, "percent_that_must_reflect_for_want_of_a_channel_at_the_same_wavevector_of_this_cell": {"lower grain": 0.0, "upper grain": 12.0}, "change_in_the_resistance_on_every_other_k_point_percent": 0.8}}, "its_range_across_methods_as_percent_of_their_mean": 1.5, "resistivity_that_one_such_boundary_across_a_line_every_10_nm_would_add_uOhm_cm": {"r²SCAN": 8.84, "PBEsol": 8.84, "LAK": 8.97}, "the_clean_boundary": {"r²SCAN_energy_J_m2": 2.21, "specific_resistance_fOhm_m2": {"r²SCAN": 0.76, "PBEsol": 0.763, "LAK": 0.765}}, "added_resistance": {"fOhm_m2": {"r²SCAN": 0.125, "PBEsol": 0.121, "LAK": 0.132}, "as_percent_of_the_clean": {"r²SCAN": 16.4, "PBEsol": 15.9, "LAK": 17.3}, "agreement": "Every method has the resistance rise.", "fOhm_m2_on_every_other_k_point": {"r²SCAN": 0.13, "PBEsol": 0.126, "LAK": 0.136}}, "the_boundary": {"about": "In r²SCAN, against the perfect crystal with as many atoms. An atom is disturbed if its dozen or so nearest neighbours lie, as a root mean square, over 0.26 Å from their places on either side. Those counts, the distances and the holes are of the host's atoms alone. A guest's neighbours reach to 1.25 times its shortest bond to another element, allowing for the atoms' sizes.", "guests": [{"height_over_the_boundary's_plane_A": -2.4, "neighbours_A": [["Ru", 2.29], ["Ru", 2.36], ["Ru", 2.43], ["Ru", 2.43], ["Ru", 2.46], ["Ru", 2.61], ["Ru", 2.63], ["Ru", 2.79]], "Voronoi_volume_A3": 13.8, "Bader_charge_e": -0.62}], "the_guest_in_the_bulk": {"sort": "in an atom's place", "neighbours_A": [["Ru", 2.35], ["Ru", 2.35], ["Ru", 2.52], ["Ru", 2.52], ["Ru", 2.55], ["Ru", 2.56], ["Ru", 2.81], ["Ru", 2.81]], "Voronoi_volume_A3": 13.7, "Bader_charge_e": -0.57}, "farthest_that_a_host_atom_moved_A": 1.75, "with_the_guests": {"repeat's_area_A2": 100.7, "excess_volume_A3_per_A2": 0.46, "disturbed_atoms_per_nm2": 42.7, "thickness_of_their_layer_A": 8.2, "change_in_pairs_within_3.24_A_per_nm2": {"Ru–Ru": -21.8}, "shortest_distances_A": {"Ru–Ru": {"here": 2.35, "in_the_bulk": 2.64}}, "roomiest_hole's_distance_to_its_atoms_A": {"here": 2.35, "in_the_bulk": 1.89}}, "clean": {"repeat's_area_A2": 100.7, "excess_volume_A3_per_A2": 0.29, "disturbed_atoms_per_nm2": 38.7, "thickness_of_their_layer_A": 6.9, "change_in_pairs_within_3.24_A_per_nm2": {"Ru–Ru": -16.9}, "shortest_distances_A": {"Ru–Ru": {"here": 2.39, "in_the_bulk": 2.64}}, "roomiest_hole's_distance_to_its_atoms_A": {"here": 2.11, "in_the_bulk": 1.89}}}, "structure": {"repeat_in_the_plane_A": [[9.7382, 0.0, 0.0], [4.1066, 10.3436, 0.0]], "lower_crystal": {"fills_the_heights_below_A": -0.134, "vectors_A": [[-9.7382, 0.0, 0.0], [-4.1066, -10.3436, 0.0], [-3.7427, -2.0334, 0.2681]], "atoms_A": [["Ru", 5.054, 1.687, -1.586], ["Ru", 3.558, 0.169, -0.022]]}, "atoms_between_A": [["Ru", 3.562, 0.172, -0.014], ["Ru", 10.282, 10.172, 0.014], ["Ru", 3.909, 8.477, 0.286], ["Ru", 6.55, 8.14, 0.314], ["Ru", 9.912, 6.438, 0.538], ["Ru", 2.787, 6.101, 0.575], ["Ru", 6.181, 4.414, 0.787], ["Ru", 8.801, 4.066, 0.826], ["Ru", 2.446, 2.383, 1.026], ["Ru", 5.067, 2.039, 1.094], ["Ru", 8.422, 0.33, 1.297], ["Ru", 1.314, 0.021, 1.354], ["Ru", 8.796, 8.66, 1.579], ["Ru", 11.392, 8.309, 1.668], ["Ru", 5.045, 6.59, 1.782], ["Ru", 7.678, 6.284, 1.945], ["Ru", 11.05, 4.587, 2.127], ["Ru", 3.924, 4.24, 2.146], ["Ru", 9.943, 2.201, 2.401], ["Ru", 7.304, 2.564, 2.421], ["Ru", 3.539, 0.508, 2.668], ["Ru", 6.162, 0.194, 2.675], ["Ru", 3.897, 8.887, 2.905], ["Ru", 6.517, 8.497, 2.961], ["Ru", 9.977, 6.793, 3.26], ["Ru", 2.841, 6.483, 3.319], ["Ru", 8.805, 4.431, 3.501], ["Ru", 6.155, 4.757, 3.511], ["Ru", 2.412, 2.702, 3.709], ["Ru", 5.035, 2.399, 3.743], ["Ru", 8.376, 0.692, 3.897], ["Ru", 1.295, 0.381, 4.016], ["S", 5.098, 6.892, 4.117], ["Ru", 8.916, 8.98, 4.197], ["Ru", 11.475, 8.669, 4.478], ["Ru", 7.658, 6.664, 4.579], ["Ru", 11.023, 4.94, 4.825], ["Ru", 3.844, 4.5, 4.827], ["Ru", 9.936, 2.527, 5.02], ["Ru", 7.275, 2.894, 5.089], ["Ru", 3.583, 0.82, 5.309], ["Ru", 6.169, 0.512, 5.427], ["Ru", 9.754, 7.191, 5.949], ["Ru", 8.788, 4.819, 6.055], ["Ru", 5.629, 7.453, 6.278], ["Ru", 7.629, 8.851, 6.285], ["Ru", 12.216, 6.841, 6.31], ["Ru", 8.636, 0.379, 6.326], ["Ru", 5.0, 2.744, 6.336], ["Ru", 6.256, 5.033, 6.424], ["Ru", 2.352, 2.767, 6.57], ["Ru", 1.499, 0.147, 6.636], ["Ru", 11.035, 9.018, 7.249], ["Ru", 3.662, 4.88, 7.256], ["Ru", 3.851, 8.716, 7.295], ["Ru", 9.624, 2.349, 7.475], ["Ru", 10.795, 4.84, 7.549], ["Ru", 6.963, 1.709, 7.758], ["Ru", 7.777, 6.675, 7.955], ["Ru", 7.992, 4.135, 8.258], ["Ru", 4.263, 1.372, 8.265], ["Ru", 8.811, 9.091, 8.461], ["Ru", 5.195, 6.367, 8.636], ["Ru", 5.483, 3.716, 8.698], ["Ru", 6.198, 8.787, 8.747], ["Ru", 1.652, 1.134, 8.904], ["Ru", 2.477, 6.102, 9.176], ["Ru", 2.788, 3.424, 9.177], ["Ru", 8.831, 0.703, 9.341], ["Ru", 3.579, 8.43, 9.609], ["Ru", 9.563, 5.688, 9.686], ["Ru", 9.961, 3.083, 9.834], ["Ru", 6.212, 0.312, 9.86], ["Ru", 10.707, 8.086, 9.955], ["Ru", 6.921, 5.312, 10.257], ["Ru", 7.332, 2.642, 10.279], ["Ru", 7.67, 10.27, 10.471], ["Ru", 8.042, 7.683, 10.478], ["Ru", 4.317, 4.95, 10.734], ["Ru", 4.693, 2.287, 10.772], ["Ru", 5.102, 9.958, 11.008], ["Ru", 5.451, 7.339, 11.053], ["Ru", 11.463, 4.602, 11.301], ["Ru", 2.098, 1.967, 11.371], ["Ru", 12.159, 9.571, 11.576], ["Ru", 2.817, 6.954, 11.634], ["Ru", 8.821, 4.23, 11.837], ["Ru", 9.197, 1.584, 11.866], ["Ru", 9.553, 9.203, 12.07], ["Ru", 9.947, 6.598, 12.122], ["Ru", 6.198, 3.835, 12.36], ["Ru", 6.562, 1.214, 12.386], ["Ru", 6.942, 8.828, 12.618], ["Ru", 7.319, 6.214, 12.689], ["Ru", 3.589, 3.468, 12.897], ["Ru", 3.958, 0.847, 12.941], ["Ru", 4.323, 8.477, 13.17], ["Ru", 4.703, 5.854, 13.202], ["Ru", 10.691, 3.108, 13.438], ["Ru", 1.333, 0.49, 13.477], ["Ru", 11.431, 8.102, 13.707], ["Ru", 11.814, 5.477, 13.755], ["Ru", 8.069, 2.729, 13.962], ["Ru", 8.448, 0.115, 14.018], ["Ru", 8.818, 7.729, 14.233], ["Ru", 9.193, 5.118, 14.283], ["Ru", 5.45, 2.371, 14.505], ["Ru", 9.934, 10.1, 14.546], ["Ru", 6.191, 7.362, 14.775], ["Ru", 6.57, 4.745, 14.811], ["Ru", 2.83, 2.003, 15.038], ["Ru", 7.312, 9.724, 15.081], ["Ru", 3.575, 6.985, 15.303], ["Ru", 3.949, 4.372, 15.351], ["Ru", 9.946, 1.634, 15.577], ["Ru", 4.691, 9.367, 15.628], ["Ru", 10.687, 6.622, 15.847], ["Ru", 11.064, 4.008, 15.888], ["Ru", 7.323, 1.27, 16.118], ["Ru", 11.808, 8.993, 16.162]], "upper_crystal": {"fills_the_heights_above_A": 16.268, "vectors_A": [[-9.7382, 0.0, 0.0], [-4.1066, -10.3436, 0.0], [0.7426, 4.988, 0.2679]], "atoms_A": [["Ru", 8.067, 6.254, 16.379], ["Ru", 8.444, 3.638, 16.424]]}}, "run_times": ["relaxations of the guest in the boundary's holes, on the learned potential PET-MAD (238 atoms): 1,394 s on 32 vCPUs (Intel Xeon).", "r²SCAN relaxation of the boundary with its guest, in our DFT code (238 atoms): 641 s on 32 vCPUs (AMD EPYC).", "r²SCAN single points of the grains' perfect crystals, in our DFT code, 2 runs (2 atoms): 10 to 12 s each on one H200.", "r²SCAN relaxation of the clean boundary, in our DFT code (236 atoms): 16 s on one H200.", "relaxations of the guest in the perfect crystal's holes, on the learned potential PET-MAD (145 atoms): 123 s on 32 vCPUs (AMD EPYC).", "r²SCAN relaxation of the guest in the perfect crystal, in our DFT code, 3 runs (144 to 145 atoms): 16 to 24 s each on one H200.", "r²SCAN single point of the perfect supercell, in our DFT code (144 atoms): 56 s on 16 vCPUs (AMD EPYC).", "r²SCAN single point of the guest in the perfect crystal, in our DFT code (144 atoms): 105 s on one H200.", "r²SCAN single point of the perfect supercell, in our DFT code (144 atoms): 72 s on one H200.", "PBEsol relaxation of the bulk, in our DFT code (2 atoms): 8 s on 16 vCPUs (AMD EPYC).", "PBEsol single point of the guest in the perfect crystal, in our DFT code (144 atoms): 54 s on one H200.", "PBEsol single point of the perfect supercell, in our DFT code (144 atoms): 40 s on one H200.", "RPBE relaxation of the bulk, in our DFT code (2 atoms): 9 s on 16 vCPUs (AMD EPYC).", "RPBE single point of the guest in the perfect crystal, in our DFT code (144 atoms): 59 s on one H200.", "RPBE single point of the perfect supercell, in our DFT code (144 atoms): 44 s on one H200.", "r²SCAN single point of the bicrystal with its guests, in our DFT code (238 atoms): 108 s on one H100.", "PBEsol single point of the bicrystal with its guests, in our DFT code (238 atoms): 61 s on one H100.", "PBEsol single points of the grains' perfect crystals, in our DFT code (2 atoms): 13 s on one H200.", "RPBE single point of the bicrystal with its guests, in our DFT code (238 atoms): 53 s on one H100.", "RPBE single points of the grains' perfect crystals, in our DFT code (2 atoms): 9 s on one H200.", "r²SCAN single point of the bicrystal, in our DFT code (236 atoms): 90 s on one H200.", "PBEsol single point of the bicrystal, in our DFT code (236 atoms): 50 s on one H200.", "RPBE single point of the bicrystal, in our DFT code (236 atoms): 46 s on one H200.", "r²SCAN transmission in our DFT code (344 atoms): 375 s on one H100.", "PBEsol transmission in our DFT code (344 atoms): 310 s on one H100.", "LAK transmission in our DFT code (344 atoms): 399 s on one H100.", "r²SCAN transmission in our DFT code (343 atoms): 297 s on one H200.", "PBEsol transmission in our DFT code (343 atoms): 279 s on one H200.", "LAK transmission in our DFT code (343 atoms): 324 s on one H200.", "r²SCAN relaxation of the boundary with its guests taken out again, in our DFT code (236 atoms): 485 s on 32 vCPUs (AMD EPYC)."]}